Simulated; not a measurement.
{"formula": "K2Pb3(CO3)3F2", "space_group": "P6_3/mmc", "property": "lattice thermal conductivity", "of": {"temperature_K": 300}, "method": {"name": "the phonons' Boltzmann equation with three-phonon, four-phonon and isotope scattering, and wave-like tunnelling between branches, on forces from r²SCAN+rVV10", "program": "The DFT code, phono3py 4.13 and FourPhonon 1.3, with our own scripts for the force constants", "known_error": "In our tests near 300 K, some in PBEsol, crystals that were too anharmonic for this method or had imaginary modes came out at 0.3 to 4 times the measured value."}, "notes": ["An element's sites are numbered in the order in which the structure lists them.", "Wavevectors q are in the reciprocal axes of the conventional cell.", "The vibrations are calculated without spin–orbit coupling, which can shift them with such heavy atoms.", "The remaining notes are on the crystal's structure and ground state.", "The gap in r²SCAN+rVV10 is typically 20 to 30% too narrow, by our tests.", "With spin–orbit coupling a gap in r²SCAN+rVV10 is usually too narrow, so it needn't be nearer the real one than the gap without."], "caution": "Some of these results are doubtful; see the notes after them.", "structure": {"cell": {"a": 5.272, "c": 23.001}, "sites": [["K", "4f", "1/3", "2/3", 0.6533], ["Pb", "2c", "1/3", "2/3", 0.25], ["Pb", "4f", "1/3", "2/3", 0.0463], ["C", "2b", 0, 0, 0.25], ["C", "4e", 0, 0, 0.0649], ["O", "6h", 0.8589, 0.7178, 0.25], ["O", "12k", 0.1411, 0.2822, 0.5646], ["F", "4f", "1/3", "2/3", 0.1451]], "relaxed_in": "r²SCAN+rVV10", "starting_structure": "a measured one from the Crystallography Open Database"}, "values": {"conductivity_W_per_m_K": null}, "ground_state": {"method": "r²SCAN+rVV10", "program": "dft", "energy_above_hull_meV_per_atom": 2, "magnetic_order": "none"}, "notes_on_the_results": {"notes": ["The conductivity isn't settled, since at 300 K the calculated widths of its phonons are on average 30.0% of their frequencies, counting none as over 100%, and we trust this perturbation theory only up to 8%. Without four-phonon scattering, whose calculated rates are unsure once they are so high, the mean width would be 13.3%. The fitted force constants give no imaginary phonon.", "Much of the heat would pass by tunnelling between modes, which this method overestimates in a crystal of weakly bound layers, chains or molecules. The solution itself came to 0.67 W/(m K), as a mean over directions. That and the figures below may be far off, and count as no values. In our tests, crystals that were too anharmonic mostly came out at 0.4 to 0.9 times their measured conductivities, but CuI at 4 times. The force constants were fitted to the forces in 38 randomly displaced supercells, with Born charges found by perturbation theory with r²SCAN.", "By direction, the solution came to 0.74 W/(m K) in the plane of a and b, and 0.53 along c. The lowest isn't settled, since much of it is tunnelling between modes, which this method overestimates across weakly bound layers or chains.", "The heat capacity is 2.07 MJ/(m³ K). In displacements as large as classical thermal motion's, the cubic forces are 14% of the harmonic ones. The strongest bonds set that figure, which says little of a loosely held atom. Over all the modes, most of which carry little heat, the phonons' widths are on average 30.0% of their frequencies, and would be 13.3% without four-phonon scattering. Four-phonon collisions make 34% of the scattering of those that carry the heat.", "Half of the heat is carried by phonons below 67 cm⁻¹, and nine tenths below 691, in a spectrum that reaches 1491 and whose widest gap runs from 1075 to 1400. Half is carried by free paths of over 1.6 nm, in modes that hold 2.5% of the heat capacity. Half is carried by phonons that are faster than 1.5 km/s, and half by those that live longer than 1.1 ps. These medians follow whichever modes still carry the heat, so more scattering can raise them.", "By frequency, in steps of 100 cm⁻¹ from zero, the shares of the heat are 53, 18, 6, 7, 1, 0 and 12%, with 4% above 700. By branch, counted from the lowest at each wavevector, the first 6 carry 12, 13, 3, 3, 6 and 2%, and the other 108 together 61%.", "These are the 8 modes with the largest shares of the heat on this mesh of 147 wavevectors, each with its number of equivalent wavevectors, its frequency, speed and lifetime, and their joint share: branch 2 at q = (1/7, 0, 1/3), ×12, 23 cm⁻¹, 2.2 km/s, 2.4 ps, 6.2%; branch 5 at q = (0, 0, 1/3), ×2, 18 cm⁻¹, 3.7 km/s, 8.5 ps, 4.8%; branch 2 at q = (0, 0, 1/3), ×2, 8 cm⁻¹, 1.6 km/s, 40 ps, 4.4%; branch 1 at q = (0, 0, 1/3), ×2, 8 cm⁻¹, 1.6 km/s, 40 ps, 4.4%; branch 1 at q = (1/7, 0, 0), ×6, 17 cm⁻¹, 1.5 km/s, 5.4 ps, 4.0%; branch 1 at q = (1/7, 0, 1/3), ×12, 21 cm⁻¹, 1.3 km/s, 3.1 ps, 3.0%; branch 75 at q = (1/7, 0, 1/3), ×12, 324 cm⁻¹, 8.0 km/s, 0.17 ps, 2.8%; branch 2 at q = (1/7, 0, 0), ×6, 20 cm⁻¹, 1.4 km/s, 3.2 ps, 2.0%. The modes nearest Γ also stand for the longer waves that the mesh misses, so their shares, and those of the lowest frequencies, depend on the mesh. The four-phonon rates are sampled at random, so the lifetime and share of a mode that is scattered mostly that way can be far off.", "It would be 25% higher without four-phonon scattering, 2% higher with one isotope of each element, and the same by relaxation times. Tunnelling between modes gives 67% of it, or 0.45 W/(m K), which is left out of the shares of the heat above. In grains of 100 nm, whose walls scatter every phonon, it is 0.66 W/(m K), or 99% as much. That includes 0.45 W/(m K) of tunnelling, which was calculated again with the walls' scattering added to the modes' widths. Of the heat in those grains, tunnelling aside, half is carried below 90 cm⁻¹ and nine tenths below 692, and the lowest three branches carry 25%. Tunnelling isn't calculated again for the mean values without four-phonon scattering and with one isotope of each element, but is held at 0.45 W/(m K).", "By the fitted force constants, the lowest optical mode at Γ is 21 cm⁻¹, moving the atoms mostly perpendicular to c, with 76% of its kinetic energy on Pb (76% on Pb2) and 12% on O (12% on O2); and the lowest mode of the waves that double the cell, at A, is 12 cm⁻¹, moving the atoms mostly perpendicular to c, with 69% of its kinetic energy on Pb (47% on Pb2 and 22% on Pb1) and 15% on O (10% on O2). Under 40 cm⁻¹ the fit can be off by tens of cm⁻¹, and can hide a weak instability. A mode can be low because its atoms are heavy, so these shares needn't show which atom is held most loosely.", "At 300 K its phonons are strongly damped. Heat then also shifts their frequencies, which is left out, and can change the value by a third or more. The widths and the four-phonon share may be too high, and the conductivity too low, since the crystal has stiff bonds, with phonons up to 1491 cm⁻¹, and where such bonds swing, as in a molecular ion, this method can overstate four-phonon scattering.", "In its harmonic spectrum, by frozen waves, a mode at Γ or on the zone's boundary is too soft, beside the calculation's noise, to be sure of its frequency or that it's real.", "The remaining notes are on the crystal's structure and ground state.", "The ground state's band edges weren't searched for again with spin–orbit coupling, so its gap with that may be too wide."]}, "run_times": {"this_property": ["Drawing of randomly displaced supercells: 3 s on 4 vCPUs (AMD EPYC).", "r²SCAN+rVV10 single point, 42 runs: from 14 s (114 atoms, 4 k-points) to 52 s (190 atoms, 4 k-points) on 16 vCPUs (AMD EPYC), summing to 21 min.", "r²SCAN DFPT permittivity and Born charges with their ground state (38 atoms, 25 k-points, further k-points of its own for the field's response): 44 s on 16 vCPUs (AMD EPYC).", "phono3py and FourPhonon, phonon Boltzmann transport with three-phonon scattering and randomly sampled four-phonon processes, after a fit of force constants to given forces (38 atoms, 147 three-phonon q-points): 6.2 min on 16 vCPUs (AMD EPYC).", "Together these used 7.5 vCPU-hours."]}}